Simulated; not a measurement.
{"formula": "TlCoBr4", "space_group": "P-1", "property": "Bader charges", "method": {"name": "r²SCAN+U+rVV10 (U = 2.3 eV on Co), with Bader's analysis of the density", "program": "our DFT code", "known_error": "In our tests on over 100 crystals, our DFT code's and VASP's mean charges of an element differed by 0.01 e in the median, and by about 0.3 e at most, in perchlorates, where our DFT code's match a calculation with all the electrons."}, "notes": ["Sites are numbered by element in the order of the structure's list, and are given only where an element's atoms differ by 0.05 e or more.", "A Bader charge is not an oxidation state: in a salt it's usually smaller, and in an alloy it also counts how the atoms share the space.", "Our own script averages the atoms' charges, and gives any maximum of the density on a bond between two like atoms of a non-metal or metalloid to those atoms.", "Electrons between the atoms, as in an electride, count as an atom's unless the density has a maximum there.", "The values leave out spin–orbit coupling.", "The remaining notes are on the crystal's structure and ground state.", "r²SCAN+U+rVV10 can choose the wrong magnetic order, or give one to a crystal that really has none."], "caution": "The crystal's structure or ground state is in some doubt; see the notes after the results.", "values": {"mean_charges_e": {"Tl": 0.87, "Co": 1.08, "Br": -0.49}, "charges_of_unlike_sites_e": {"Br1": -0.53, "Br2": -0.54, "Br3": -0.44, "Br4": -0.44}, "mean_basin_volumes_Å3": {"Tl": 25.9, "Co": 14.5, "Br": 38.4}}, "structure": {"cell": {"a": 7.933, "b": 7.937, "c": 8.01, "alpha": 108.65, "beta": 108.15, "gamma": 111.1}, "sites": [["Tl", "2i", 0.0275, 0.2563, 0.2866], ["Co", "2i", 0.3726, 0.7522, 0.1343], ["Br", "2i", 0.2007, 0.9469, 0.1541], ["Br", "2i", 0.2244, 0.5477, 0.7768], ["Br", "2i", 0.2552, 0.0482, 0.6731], ["Br", "2i", 0.3794, 0.5814, 0.333]], "relaxed_in": "r²SCAN+U+rVV10 (U = 2.3 eV on Co)", "starting_structure": "a calculated one from the Alexandria database"}, "ground_state": {"method": "r²SCAN+U+rVV10", "program": "our DFT code", "energy_above_hull_meV_per_atom": 144, "magnetic_order": "antiferromagnetic"}, "notes_on_the_results": {"notes": ["The remaining notes are on the crystal's structure and ground state.", "The crystal's relaxation began in space group I4_1/amd with 12 atoms in the primitive cell, and didn't keep that symmetry.", "Another structure of this formula, one built by analogy with a form of TlFeBr₄, in space group Pnna, lies 43 meV per atom below the crystal.", "The crystal comes out as a metal with its U, which suits insulators: a U favours moments, and an order of charges or orbitals that would open a gap can be missed."]}, "run_times": {"this_property": ["Our DFT code, r²SCAN+U+rVV10 single point with Bader charges (24 atoms, 126 k-points, spin-polarised): 3.2 min on 16 vCPUs (Intel Xeon)."]}}